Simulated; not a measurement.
{"formula": "Zr2V4Sn3C3", "space_group": "C2/c", "property": "Mössbauer parameters", "of": {"nucleus": "119Sn"}, "method": {"name": "r²SCAN", "program": "dft", "known_error": "In our tests its isomer shifts missed 27 measured ones by 0.12 mm/s on average, and its splittings were typically a quarter off, and too large for tin(II)."}, "notes": ["The parameters are for atoms at rest. Velocities are for the γ ray of 23.87 keV. The splitting has the sign of eQVzz, for the excited level's tabulated quadrupole moment Q of −132 mb (Stone, IAEA, INDC(NDS)-0833, 2021). A site's number counts its element's sites in the structure's order.", "The hyperfine field rests on the calculated magnetic order, leaves out its orbital and dipolar parts, and isn't given as a value. At Sb in Pd₂MnSb it was 15% too large (Phys. Rev. C 13, OSTI 7362589).", "The isomer shift is against CaSnO₃ or SnO₂, from the density at the nucleus by a straight line that is fitted to the measured shifts of 27 sites. How well it ranks similar crystals hasn't been tested.", "Spin–orbit coupling is left out, which can move the gradients at and beside Sn. In our tests it moved some heavy elements' by next to nothing, and Bi's in Bi₂Se₃ by over half.", "The gradients are those of the magnetic state, whose order, uneven filling of the orbitals or slight distortion can give a site a gradient or an asymmetry that the structure's symmetry forbids."], "caution": "The crystal's structure or ground state is in some doubt; see the notes after the results.", "structure": {"cell": {"a": 9.646, "b": 5.575, "c": 13.808, "beta": 103.47}, "sites": [["Zr", "8f", 0.05, 0.0816, 0.9058], ["V", "8f", 0.108, 0.4143, 0.0721], ["V", "8f", 0.2267, 0.4188, 0.4279], ["Sn", "4e", 0, 0.5343, 0.25], ["Sn", "8f", 0.1918, 0.1079, 0.2507], ["C", "4c", 0.25, 0.25, 0], ["C", "8f", 0.0857, 0.2573, 0.4999]], "relaxed_in": "r²SCAN", "starting_structure": "a calculated one from the Open Quantum Materials Database"}, "values": {"sites": {"Sn1": {"isomer_shift_mm_per_s": 2.01, "quadrupole_splitting_mm_per_s": 2.12, "Vzz_1e21_V_per_m2": -25.5, "asymmetry": 0.02, "Vzz_axis": "at 36° to its shortest bond (to V)", "contact_hyperfine_field_T": null}, "Sn2": {"isomer_shift_mm_per_s": 1.99, "quadrupole_splitting_mm_per_s": 2.07, "Vzz_1e21_V_per_m2": -25.0, "asymmetry": 0.03, "Vzz_axis": "at 36° to its shortest bond (to V)", "contact_hyperfine_field_T": null}}, "mean_isomer_shift_mm_per_s": 1.99}, "ground_state": {"method": "r²SCAN", "program": "dft", "energy_above_hull_meV_per_atom": 72, "magnetic_order": "antiferromagnetic"}, "notes_on_the_results": {"notes": ["At Sn1 the calculation gives a contact hyperfine field of size 20.7 T.", "At Sn2 the calculation gives a contact hyperfine field of size 18.8 T.", "By Löwdin's projections, Sn1's valence shell holds 1.42 s and 2.90 p electrons, of which the p orbital along the axis of Vzz holds 1.21 electrons, and the two across it 0.84 each on average; Sn2's valence shell holds 1.41 s and 2.91 p electrons, of which the p orbital along the axis of Vzz holds 1.22 electrons, and the two across it 0.85 each on average. These counts move charge from anions to cations, so they compare only between sites with like neighbours, and to about 0.03 electron. In our tests such counts followed large changes of a gradient, but not always those of about 10%. In a few test crystals an s electron was worth about +3.6 mm/s of shift, and a p electron −0.4.", "The remaining notes are on the crystal's structure and ground state.", "Only some starts reach its moments, and DFT often gives such a metal moments that the real one lacks, so this one's may not be real."]}, "run_times": {"this_property": ["r²SCAN single point with electric field gradients, 2 runs (24 atoms, spin-polarised): 7.8 min (240 k-points) and 19 min (576 k-points) on 16 vCPUs (Intel Xeon).", "r²SCAN single point (24 atoms, 240 k-points, spin-polarised): 11 min on 16 vCPUs (Intel Xeon).", "Together these used 10 vCPU-hours."]}}